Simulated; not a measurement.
{"material": "amorphous SiO₂/largely crystalline HfO₂ with an oxide layer of 75% Ta and 25% Dy", "family": "dipole layers between amorphous silica and largely crystalline hafnia", "design": {"dopant": "Dy", "codopant": "Ta", "share": 75}, "added_cations_1e14_per_cm2": {"Dy": 1.81, "Ta": 5.44}, "method": "Learned potentials made this structure. NEP89 quenched the two films, and PET-MAD relaxed them, and then, with every mass set to 25 u, melted the middle of the stack at 5000 K, held it at 3200 K for 4.5 ps, cooled it to 1400 K in 9 ps and then to 100 K, and relaxed it. r²SCAN in our DFT code at 500 eV (PAW, Γ point, dipole correction) then relaxed it for up to 12 steps, towards 0.12 eV/Å. Atoms tagged 0 stayed where the potentials put them, and those tagged 2 moved as one body. The undoped stacks' and crystalline oxides' values were calculated beforehand in our DFT code, with the same PAW files. A threshold shift is the vacuum step of a blank, which is the same stack with a layer of HfO₂, less this stack's. The learned potential is poor for open 4f shells, so it melted Y in place of Dy, and only the DFT relaxation tells the two apart. There Dy is trivalent, with its 4f electrons held in the core, so their levels are left out of the gap.", "check_against_measurements": "This method missed its check: for six elements, differences between mean shifts were 0.32 V off, where 0.25 was allowed and predicting no change gives 0.44. That supports a large change's direction, and not its size. The other quantities are unchecked. Measured with Dy alone, in other stacks: about −0.25 V from a 1 nm cap, of which an unknown share reached the interface (Van Elshocht et al., Journal of Vacuum Science and Technology B 27, 209, 2009).", "limits": "There is no silicon channel, gate metal or fixed charge, and the layer was put at the interface by hand. The potentials have no explicit long-range electrostatics. PET-MAD's energies favour large dipoles more than r²SCAN's do, so it probably exaggerates differences between layers. The slab's free faces can set its gap. The melt's height is fixed by an assumed volume for each oxide, which the added thickness mostly repeats.", "note": "This is one small glass. Its step scatters from glass to glass by 0.6 to 1.2 V, depending on the layer, so only the mean of many is a prediction. A state's shares are as our DFT code divides it among the atoms, and another division would give other shares.", "caution": "Some of these results are doubtful; see the notes after them.", "zero_of_the_shifts": "The blank only adds HfO₂ to HfO₂, which should shift nothing, yet its vacuum step lies 0.26 ± 0.05 V from that of the stack with no layer, for an unknown cause. So the zero of these shifts is unsure by about that much, and those from the blank were mostly more negative than the measured ones. This layer's mean shift is negative from the blank and positive from the stack with no layer, so the calculation doesn't show which way it moves a threshold.", "threshold_shift_of_all_cells_V": {"mean": -0.129, "standard_error": 0.079, "cells": 127, "mean_from_the_stack_with_no_layer": 0.136}, "r2SCAN": {"vacuum_step_hafnia_less_silica_eV": -2.045, "slab_gap_eV": 3.811, "highest_filled_state_shares": {"Si": 0.03, "O": 0.94, "Hf": 0.0, "Dy": 0.02, "Ta": 0.01}, "lowest_empty_state_shares": {"Si": 0.0, "O": 0.35, "Hf": 0.05, "Dy": 0.0, "Ta": 0.6}, "threshold_shift_V": 0.179, "largest_force_left_eV_per_angstrom": 0.24, "dopants": {"Dy": {"effective_coordination_number": 4.84, "oxygen_bond_angstrom": 2.231, "share_of_its_oxygens_on_Si": 0.6, "share_of_its_oxygens_on_Hf": 0.1}, "Ta": {"effective_coordination_number": 5.02, "oxygen_bond_angstrom": 1.949, "share_of_its_oxygens_on_Si": 0.38, "share_of_its_oxygens_on_Hf": 0.35}}, "Si_O_Si_bridges": 40, "oxygens_on_one_Si": 16, "O_O_bonds": 0}, "structure_from_the_learned_potentials": {"cell_angstrom": [10.5, 10.5, 30.0], "elements": "Si O O O O Si O Si O O O O O O O O Si O O O O Si Si O Si Si Si Si O O O O O O O O O Si O O O Si Si O O O Si O Si Si Si Si O O Si O O O O O O O Si Si O O Si Si O Si O O O O O O O Hf O O O O O O Hf Hf Hf Hf Hf Hf Hf O O Hf Hf Hf Hf Hf Hf Hf Hf Hf Hf O O O O O Hf O O O Hf O O Hf O O O O O O O O O O O O O Hf O O Hf O O O O O Hf O O O O O O Dy Ta O O O O O Ta O O Dy Ta O O O Ta Ta O O O Ta O O O O", "tags": "00000110011001011111111110001000100000011011111001110100100101001111111022111212111212111222212111111221221221112122111222122212221122221112211211111111111111111111111111", "positions_angstrom": [[9.438, 1.567, 7.524], [3.667, 6.087, 7.683], [10.252, 8.343, 5.903], [7.912, 2.169, 7.677], [0.241, 3.894, 8.805], [8.969, 1.06, 12.337], [4.937, 6.374, 15.489], [0.986, 3.529, 7.432], [6.335, 0.138, 7.438], [5.795, 4.157, 14.153], [3.208, 10.243, 11.919], [3.45, 8.221, 9.207], [4.907, 9.695, 5.546], [1.738, 1.414, 13.524], [9.073, 8.654, 8.403], [0.677, 8.811, 15.512], [0.088, 6.515, 11.879], [4.044, 2.123, 12.554], [10.185, 5.058, 11.217], [1.66, 4.128, 13.711], [6.148, 6.267, 12.203], [6.161, 7.324, 10.955], [5.45, 4.838, 12.669], [9.814, 6.784, 13.238], [9.64, 4.716, 9.735], [6.342, 1.71, 7.794], [2.511, 9.424, 8.616], [1.383, 8.343, 6.107], [8.66, 10.316, 13.26], [2.467, 2.821, 7.554], [5.47, 8.047, 7.487], [5.261, 2.635, 6.977], [6.035, 3.803, 11.522], [9.355, 0.16, 6.743], [1.267, 4.969, 6.758], [10.402, 2.577, 6.668], [9.43, 6.233, 9.143], [3.481, 10.419, 5.958], [10.253, 1.352, 8.918], [1.6, 10.157, 9.684], [5.407, 6.597, 9.691], [2.72, 5.62, 6.437], [2.385, 5.575, 13.369], [8.255, 3.841, 9.937], [6.175, 2.139, 9.401], [5.444, 8.763, 11.269], [1.974, 7.783, 15.743], [7.583, 8.795, 6.158], [6.082, 9.27, 6.623], [2.727, 1.312, 12.205], [4.45, 9.343, 12.428], [9.092, 7.681, 9.716], [2.229, 6.995, 5.673], [10.08, 0.527, 11.282], [9.071, 9.065, 6.814], [2.196, 9.582, 5.388], [7.868, 4.936, 15.556], [1.453, 8.596, 7.713], [3.56, 4.339, 5.77], [7.662, 7.716, 10.483], [3.37, 10.364, 7.599], [10.26, 7.8, 10.856], [4.518, 7.212, 8.496], [3.714, 2.834, 6.457], [7.694, 1.769, 11.578], [8.851, 3.8, 17.656], [9.232, 4.787, 16.454], [7.041, 2.912, 10.58], [3.868, 5.182, 12.828], [0.68, 0.888, 10.173], [1.8, 1.816, 10.926], [3.457, 1.497, 5.527], [0.295, 9.802, 22.585], [3.8, 2.029, 22.794], [8.913, 0.708, 20.386], [1.997, 10.174, 17.268], [5.62, 0.663, 20.446], [7.298, 0.556, 24.174], [5.42, 3.393, 20.927], [7.294, 9.802, 22.587], [3.654, 3.451, 19.009], [5.945, 0.65, 17.855], [2.044, 3.43, 21.029], [5.546, 6.963, 24.605], [7.283, 4.497, 20.54], [3.798, 0.555, 24.173], [9.244, 2.385, 18.961], [7.323, 9.918, 20.505], [2.174, 7.348, 19.179], [2.046, 8.394, 23.07], [9.047, 3.147, 23.09], [9.045, 4.521, 24.559], [2.048, 1.706, 24.609], [9.096, 7.355, 18.634], [5.547, 8.393, 23.07], [0.173, 10.064, 20.419], [2.046, 2.2, 19.426], [5.376, 2.282, 18.944], [5.58, 7.344, 19.105], [3.866, 4.833, 20.487], [3.843, 10.076, 20.467], [7.296, 5.813, 24.184], [3.796, 5.813, 24.184], [5.53, 8.615, 20.91], [9.046, 6.962, 24.605], [5.545, 9.767, 24.537], [5.653, 9.218, 16.43], [2.045, 4.521, 24.558], [5.548, 3.145, 23.09], [4.075, 7.972, 13.247], [8.51, 5.926, 19.94], [2.032, 0.694, 20.761], [0.296, 5.812, 24.183], [5.74, 5.885, 20.502], [3.795, 4.553, 22.605], [0.298, 0.556, 24.173], [7.326, 8.618, 18.88], [8.867, 9.279, 16.363], [9.078, 8.701, 20.944], [0.296, 4.554, 22.603], [5.546, 4.521, 24.558], [7.297, 4.555, 22.604], [2.039, 8.705, 20.751], [0.297, 2.031, 22.794], [9.05, 9.766, 24.538], [2.045, 6.962, 24.603], [4.01, 8.829, 18.797], [3.797, 7.276, 22.788], [0.296, 7.276, 22.786], [9.047, 8.392, 23.07], [9.164, 3.516, 20.921], [10.349, 4.045, 15.56], [2.049, 3.145, 23.09], [9.048, 1.705, 24.612], [7.296, 7.276, 22.787], [7.299, 2.031, 22.795], [0.433, 1.031, 18.754], [5.599, 3.471, 17.082], [0.344, 4.899, 20.518], [5.55, 1.705, 24.612], [2.048, 9.768, 24.538], [3.854, 6.257, 18.949], [6.449, 6.155, 17.693], [3.792, 9.801, 22.585], [5.232, 10.081, 13.667], [5.313, 1.814, 14.206], [5.22, 8.115, 14.786], [2.176, 6.567, 14.681], [7.252, 2.854, 19.329], [1.683, 6.365, 12.141], [7.132, 1.043, 15.276], [10.401, 9.04, 18.628], [6.113, 4.999, 16.168], [9.636, 2.327, 13.226], [1.858, 7.23, 17.24], [9.114, 8.481, 14.225], [7.304, 10.46, 16.666], [8.724, 0.856, 17.64], [0.285, 1.298, 15.806], [0.527, 3.559, 19.038], [0.558, 2.688, 14.352], [0.115, 10.302, 16.932], [9.449, 6.314, 17.002], [2.154, 5.9, 20.739], [3.372, 8.724, 15.753], [3.913, 10.242, 17.049], [0.302, 6.597, 19.417], [4.029, 1.107, 15.883], [3.633, 0.933, 18.768], [6.998, 7.971, 14.461]]}, "structure_after_r2SCAN": {"cell_angstrom": [10.5, 10.5, 30.0], "elements": "Si O O O O Si O Si O O O O O O O O Si O O O O Si Si O Si Si Si Si O O O O O O O O O Si O O O Si Si O O O Si O Si Si Si Si O O Si O O O O O O O Si Si O O Si Si O Si O O O O O O O Hf O O O O O O Hf Hf Hf Hf Hf Hf Hf O O Hf Hf Hf Hf Hf Hf Hf Hf Hf Hf O O O O O Hf O O O Hf O O Hf O O O O O O O O O O O O O Hf O O Hf O O O O O Hf O O O O O O Dy Ta O O O O O Ta O O Dy Ta O O O Ta Ta O O O Ta O O O O", "tags": "00000110011001011111111110001000100000011011111001110100100101001111111022111212111212111222212111111221221221112122111222122212221122221112211211111111111111111111111111", "positions_angstrom": [[9.438, 1.567, 7.524], [3.667, 6.087, 7.683], [10.252, 8.343, 5.903], [7.912, 2.169, 7.677], [0.241, 3.894, 8.805], [9.091, 1.178, 12.384], [5.073, 6.626, 15.149], [0.986, 3.529, 7.432], [6.335, 0.138, 7.438], [5.978, 4.358, 13.99], [3.332, 10.41, 11.775], [3.45, 8.221, 9.207], [4.907, 9.695, 5.546], [1.854, 1.657, 13.318], [9.073, 8.654, 8.403], [0.998, 9.161, 15.282], [0.252, 6.608, 11.786], [4.174, 2.292, 12.315], [10.328, 5.129, 11.187], [1.845, 4.406, 13.503], [6.32, 6.424, 12.11], [6.245, 7.434, 10.831], [5.594, 5.021, 12.532], [10.074, 6.847, 13.198], [9.704, 4.739, 9.747], [6.342, 1.71, 7.794], [2.511, 9.424, 8.616], [1.383, 8.343, 6.107], [8.918, 10.439, 13.353], [2.467, 2.821, 7.554], [5.47, 8.047, 7.487], [5.261, 2.635, 6.977], [6.133, 3.894, 11.458], [9.355, 0.16, 6.743], [1.267, 4.969, 6.758], [10.402, 2.577, 6.668], [9.43, 6.233, 9.143], [3.481, 10.419, 5.958], [10.253, 1.352, 8.918], [1.596, 10.149, 9.688], [5.464, 6.606, 9.655], [2.72, 5.62, 6.437], [2.576, 5.842, 13.173], [8.365, 3.807, 9.99], [6.238, 2.126, 9.428], [5.528, 8.895, 10.998], [2.283, 8.112, 15.496], [7.583, 8.795, 6.158], [6.082, 9.27, 6.623], [2.848, 1.482, 12.024], [4.601, 9.51, 12.188], [9.16, 7.702, 9.689], [2.229, 6.995, 5.673], [10.14, 0.668, 11.277], [9.071, 9.065, 6.814], [2.196, 9.582, 5.388], [8.097, 5.288, 15.258], [1.453, 8.596, 7.713], [3.56, 4.339, 5.77], [7.752, 7.806, 10.448], [3.37, 10.364, 7.599], [10.347, 7.864, 10.782], [4.518, 7.212, 8.496], [3.714, 2.834, 6.457], [7.667, 1.814, 11.726], [9.136, 4.452, 17.509], [9.466, 5.239, 16.147], [7.116, 2.923, 10.574], [4.033, 5.383, 12.644], [0.729, 0.933, 10.132], [1.89, 1.908, 10.742], [3.457, 1.497, 5.527], [0.641, 10.318, 22.246], [4.146, 2.544, 22.454], [9.282, 1.247, 20.114], [2.358, 10.595, 16.961], [5.95, 1.141, 20.133], [7.644, 1.071, 23.834], [5.766, 3.891, 20.582], [7.64, 10.317, 22.247], [3.979, 3.89, 18.702], [6.197, 1.048, 17.53], [2.392, 3.894, 20.683], [5.892, 7.478, 24.265], [7.571, 5.036, 20.149], [4.144, 1.07, 23.833], [9.547, 2.839, 18.604], [7.669, 10.443, 20.166], [2.387, 7.794, 18.901], [2.392, 8.909, 22.73], [9.393, 3.662, 22.75], [9.391, 5.036, 24.219], [2.394, 2.221, 24.27], [9.386, 7.906, 18.143], [5.893, 8.908, 22.73], [0.523, 10.547, 20.117], [2.399, 2.611, 19.075], [5.704, 2.73, 18.628], [5.964, 7.757, 18.834], [4.172, 5.308, 20.15], [4.208, 10.522, 20.118], [7.642, 6.328, 23.844], [4.142, 6.328, 23.844], [5.92, 9.11, 20.594], [9.392, 7.477, 24.265], [5.891, 10.282, 24.197], [5.961, 9.555, 16.132], [2.39, 5.036, 24.219], [5.894, 3.66, 22.751], [4.27, 8.171, 13.047], [8.253, 6.718, 19.306], [2.394, 1.171, 20.452], [0.642, 6.327, 23.843], [5.955, 6.35, 20.293], [4.141, 5.068, 22.265], [0.644, 1.071, 23.833], [7.625, 9.257, 18.467], [9.214, 9.524, 16.338], [9.404, 9.225, 20.606], [0.642, 5.069, 22.263], [5.892, 5.036, 24.218], [7.643, 5.07, 22.264], [2.363, 9.176, 20.454], [0.643, 2.546, 22.454], [9.396, 10.281, 24.198], [2.391, 7.477, 24.263], [4.373, 9.271, 18.497], [4.143, 7.792, 22.448], [0.642, 7.791, 22.446], [9.393, 8.907, 22.73], [9.472, 4.194, 20.54], [10.538, 4.356, 15.336], [2.395, 3.66, 22.75], [9.394, 2.22, 24.272], [7.642, 7.791, 22.447], [7.645, 2.546, 22.455], [0.761, 1.425, 18.443], [5.914, 3.863, 16.876], [0.769, 5.253, 20.176], [5.896, 2.221, 24.272], [2.394, 10.283, 24.198], [4.147, 6.778, 18.696], [6.592, 6.62, 17.275], [4.138, 10.316, 22.245], [5.526, 10.246, 13.331], [5.768, 1.986, 13.668], [5.478, 8.382, 14.549], [2.378, 6.874, 14.449], [7.585, 3.277, 19.048], [1.867, 6.562, 11.911], [7.422, 1.327, 15.072], [10.907, 9.401, 18.387], [6.331, 5.34, 15.855], [9.73, 2.548, 13.105], [2.127, 7.537, 16.979], [9.402, 8.532, 14.236], [7.618, 10.769, 16.482], [9.012, 1.296, 17.366], [0.568, 1.67, 15.599], [0.88, 3.927, 18.68], [0.727, 2.99, 14.123], [0.51, 10.653, 16.678], [9.72, 6.832, 16.478], [2.444, 6.394, 20.428], [3.683, 9.032, 15.518], [4.303, 10.648, 16.718], [0.436, 6.918, 19.103], [4.43, 1.402, 15.445], [3.963, 1.366, 18.416], [7.266, 8.126, 14.328]]}, "notes_on_the_results": {"known_limit": "Where our DFT code holds a lanthanide's 4f shell in the core, it uses pslibrary's PAW files with an added f projector. That projector was set by agreement with VASP, so a repeat in VASP isn't wholly independent. "}, "run_times": ["melt and quench of 2 cells with the learned potential PET-MAD, 64 runs (170 atoms): 2,599 to 6,915 s each on 4 vCPUs (AMD EPYC, Intel Xeon).", "r²SCAN relaxation in our DFT code, 128 runs (170 atoms): 125 to 1,267 s each on 16 vCPUs (AMD EPYC, Intel Xeon).", "HSE06 single point in our DFT code, 4 runs (170 atoms): 543 to 1,200 s each on 16 vCPUs (AMD EPYC, Intel Xeon)."]}